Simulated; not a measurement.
{"formula": "InGa3As4", "space_group": "P-43m", "property": "pair of antisites", "of": {"defect": "Ga and In on each other's sites", "charge": 0}, "method": {"name": "r²SCAN+rVV10 supercell, relaxed in a fixed cell", "program": "dft", "known_error": "It wasn't checked against measurement; in seven tests a larger cell changed it by up to 0.34 eV, and may change it by more where the two atoms aren't neighbours or leave their sites."}, "notes": ["Two nearby atoms of unlike elements, from among As, Ga and In, were exchanged in a supercell of 64 atoms that repeats every 11.5 Å, and all atoms were relaxed in the fixed cell.", "Only the neutral defect was calculated, though in a crystal with a gap a charged one may cost less."], "caution": "Some of these results are doubtful; see the notes after them.", "structure": {"cell": {"a": 5.757}, "sites": [["In", "1a", 0, 0, 0], ["Ga", "3c", 0, 0.5, 0.5], ["As", "4e", 0.2596, 0.2596, 0.2596]], "relaxed_in": "r²SCAN+rVV10", "starting_structure": "an ordered model of a disordered alloy, made by putting other elements into a structure from the Materials Project or the Crystallography Open Database and relaxing it with the learned potential PET-OMat"}, "values": {"energy_to_exchange_two_nearby_atoms_eV": -0.12}, "ground_state": {"method": "r²SCAN+rVV10", "program": "dft", "energy_above_hull_meV_per_atom": 20, "magnetic_order": "none"}, "notes_on_the_results": {"notes": ["The cheapest pair is Ga–In (4.07 Å), whose exchange takes −0.12 eV. Since that is below zero, the crystal is lower with some atoms exchanged than in this order.", "The mean distance to the atoms that were nearest to each site goes from 2.46 to 2.61 Å with In on Ga's site (4 As) and from 2.59 to 2.45 Å with Ga on In's site (4 As).", "The crystal's gap in r²SCAN+rVV10 is 0.62 eV, and the swap leaves no level deep in it, and no free electrons or holes.", "A learned potential (PET-OMat) gave DFT its first guess, and found no other low minimum by pushing the atoms around this pair, leaving aside any in which it goes back. Further pairs were relaxed only with that potential, which puts As–Ga (2.46 Å) and As–In (2.59 Å) higher, though it can misrank them.", "The remaining notes are on the crystal's structure and ground state.", "At its size, the gap in r²SCAN+rVV10 is typically 20 to 40% too narrow, by our tests, and can be under half the real one."]}, "run_times": {"this_property": ["The learned potential PET-OMat, relaxations of a supercell with an antisite pair (64 atoms, 3 defect positions): 19 s on 16 vCPUs (Intel Xeon).", "r²SCAN+rVV10 relaxation in a fixed cell, 2 runs (64 atoms, 2×2×2 k-mesh, 4 steps): 42 to 45 s each on 16 vCPUs (AMD EPYC).", "r²SCAN+rVV10 single point, 3 runs (64 atoms): from 41 s (2×2×2 k-mesh, spin-polarised) to 2.0 min (32 k-points) on 16 vCPUs (AMD EPYC), summing to 4.0 min.", "r²SCAN+rVV10 single point (8 atoms, 4×4×4 k-mesh): 10 s on 4 vCPUs (AMD EPYC).", "Together these used 93 vCPU-minutes.", "Its runs, timed or not, include those on the perfect crystal."]}}